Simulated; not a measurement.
{"formula": "LiAuS", "space_group": "Fddd", "property": "electric field gradients and quadrupole couplings", "method": {"name": "r²SCAN", "program": "dft", "known_error": "These runs use's own PAW data, which differ from the ground state's."}, "notes": ["The gradients are for atoms at rest. Vzz is the tensor's principal value of largest size. A coupling is the size of eQVzz/h, for the isotope's tabulated quadrupole moment Q (Stone, IAEA, INDC(NDS)-0833, 2021).", "Spin–orbit coupling is left out, which can move the gradients at and beside Au. In our tests it moved some heavy elements' by next to nothing, and Bi's in Bi₂Se₃ by over half.", "The remaining notes are on the crystal's structure and ground state.", "The gap in r²SCAN is typically 20 to 30% too narrow, by our tests.", "With spin–orbit coupling a gap in r²SCAN is usually too narrow, so it needn't be nearer the real one than the gap without."], "caution": "Some of these results are doubtful; see the notes after them.", "values": {"sites": {"Li": {"Vzz_1e21_V_per_m2": 0.065, "asymmetry": 0.97, "isotope": "7Li", "quadrupole_coupling_size_MHz": 0.063, "highest_NQR_line_MHz": 0.036}, "Au": {"Vzz_1e21_V_per_m2": -48.5, "asymmetry": 0.26, "Vzz_axis": "towards a neighbouring S", "isotope": "197Au", "quadrupole_coupling_size_MHz": 641, "highest_NQR_line_MHz": 324}, "S": {"Vzz_1e21_V_per_m2": -9.02, "asymmetry": 0.72, "isotope": "33S", "quadrupole_coupling_size_MHz": 15.1, "highest_NQR_line_MHz": 8.19}}}, "structure": {"origin_choice": 2, "cell": {"a": 9.052, "b": 8.986, "c": 11.246}, "sites": [["Li", "16g", 0.125, 0.125, 0.4767], ["Au", "16c", 0, 0, 0], ["S", "16f", 0.125, 0.4123, 0.125]], "relaxed_in": "r²SCAN", "starting_structure": "a measured one from the Crystallography Open Database"}, "ground_state": {"method": "r²SCAN", "program": "dft", "energy_above_hull_meV_per_atom": 0, "magnetic_order": "none"}, "notes_on_the_results": {"notes": ["By Löwdin's projections in the DFT code, Au's d orbitals hold 9.70 electrons, and dxy + dx²−y² − (dxz + dyz)/2 − dz² is +0.23, with z along the axis of Vzz. These counts move charge from anions to cations, so they compare only between sites with like neighbours, and to about 0.03 electron. A positive imbalance makes Vzz more positive, but uneven p orbitals, which aren't counted, often outweigh it.", "The gradient at Au is less sure than the known error says. Those of linear gold(I) were 11 to 38% too small, and those of square-planar gold(III) up to 1.9 mm/s off, most of all where the measured one is near zero.", "Where the asymmetry is near 1, Vzz's sign and axis say little.", "The remaining notes are on the crystal's structure and ground state.", "Learned potentials relaxed some other structures of this formula and put them higher, and DFT didn't calculate them, so one may still be lower."]}, "run_times": {"this_property": ["r²SCAN single point with electric field gradients (12 atoms, 6×6×6 k-mesh): 21 s on 4 vCPUs (Intel Xeon).", "r²SCAN single point (12 atoms, 6×6×6 k-mesh): 21 s on 4 vCPUs (AMD EPYC).", "Together these used 2.8 vCPU-minutes."]}}